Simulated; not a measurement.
{"formula": "MnNi6Ir2", "space_group": "P-1", "property": "Bader charges", "method": {"name": "r²SCAN, with Bader's analysis of the density", "program": "our DFT code", "known_error": "In our tests on over 100 crystals, our DFT code's and VASP's mean charges of an element differed by 0.01 e in the median, and by about 0.3 e at most, in perchlorates, where our DFT code's match a calculation with all the electrons."}, "notes": ["A Bader charge is not an oxidation state: in a salt it's usually smaller, and in an alloy it also counts how the atoms share the space.", "Our own script averages the atoms' charges, and gives any maximum of the density on a bond between two like atoms of a non-metal or metalloid to those atoms.", "Electrons between the atoms, as in an electride, count as an atom's unless the density has a maximum there.", "The values leave out spin–orbit coupling.", "The remaining notes are on the crystal's structure and ground state.", "r²SCAN can give a metal moments that are too large, or that the real one lacks, and can choose the wrong order."], "caution": "The crystal's structure or ground state is in some doubt; see the notes after the results.", "structure": {"cell": {"a": 4.408, "b": 4.468, "c": 5.694, "alpha": 74.99, "beta": 82.88, "gamma": 80.4}, "sites": [["Mn", "1a", 0, 0, 0], ["Ni", "2i", 0.1124, 0.5545, 0.7639], ["Ni", "2i", 0.2227, 0.1131, 0.5506], ["Ni", "2i", 0.3287, 0.6649, 0.341], ["Ir", "2i", 0.4434, 0.2278, 0.1136]], "relaxed_in": "r²SCAN", "starting_structure": "a calculated one from the Alexandria database"}, "values": {"mean_charges_e": {"Mn": 0.82, "Ni": 0.06, "Ir": -0.59}, "mean_basin_volumes_Å3": {"Mn": 9.6, "Ni": 10.7, "Ir": 16.2}}, "ground_state": {"method": "r²SCAN", "program": "our DFT code", "energy_above_hull_meV_per_atom": 51, "magnetic_order": "ferromagnetic"}, "notes_on_the_results": {"notes": ["The remaining notes are on the crystal's structure and ground state.", "A non-collinear magnetic order, of which none was calculated, is likely to be lower."]}, "run_times": {"this_property": ["Our DFT code, r²SCAN single point with Bader charges (9 atoms, 880 k-points, spin-polarised): 1.9 min on 16 vCPUs (AMD EPYC)."]}}